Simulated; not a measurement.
{"formula": "Sr3Rh7Cu2", "space_group": "R-3m", "property": "electron–phonon coupling and superconductivity", "method": {"name": "An attempt at harmonic phonons and their coupling to the electrons by linear response in r²SCAN, without spin–orbit coupling, and then at the isotropic Eliashberg equations, with an assumed μ* of 0.13, the conventional value (arXiv:cond-mat/9604124), which we take at the phonons' root mean square energy", "program": "dft", "known_error": "In our tests on 39 superconductors it gave 0.3 to 5.5 times the measured transition temperature, and typically 1.3 times, on 20 its λ was typically 1.5 times the value inferred from experiment, and a few metals that hardly superconduct, or don't, got transitions of up to 12 K."}, "notes": ["Spin fluctuations are left out, and if they are strong here they would lower the transition, or remove it."], "caution": "Some of these results are doubtful; see the notes after them.", "structure": {"cell": {"a": 5.363, "c": 25.723}, "sites": [["Sr", "3a", 0, 0, 0], ["Sr", "6c", 0, 0, 0.1401], ["Rh", "3b", 0, 0, 0.5], ["Rh", "18h", 0.1658, 0.8342, 0.2536], ["Cu", "6c", 0, 0, 0.3338]], "relaxed_in": "r²SCAN", "starting_structure": "a calculated one from the Alexandria database"}, "values": {"electron_phonon_coupling_lambda": null, "superconducting_temperature_K": null}, "ground_state": {"method": "r²SCAN", "program": "dft", "energy_above_hull_meV_per_atom": 9, "magnetic_order": "antiferromagnetic", "kind_of_order_is_decided_in_this_method": false}, "notes_on_the_results": {"notes": ["No value is given. The ground state has moments, which a run in PBEsol didn't keep, and this calculation is of the crystal without them.", "The run's numbers follow all the same. They may be far off.", "The DFT code relaxed the crystal again in r²SCAN, where its volume is 0.2% smaller. Linear response gave its harmonic phonons and their coupling to the electrons, on a mesh that stands for a supercell 15 Å wide. The electrons' smearing of 0.4 eV, with which the phonons were calculated, can hide a weak charge-density wave. For the sums over the Fermi surface, the phonons and their coupling were interpolated onto a much denser mesh.", "Coupling: λ = 0.65, with 1.00 states per eV per atom at r²SCAN's Fermi level. The phonons that couple have a logarithmic mean of 12.5 meV and a root mean square of 14.0 meV, so λ⟨ω²⟩ = 129 meV². That product goes inversely as the mass of the atoms that move, so it weighs light atoms most, and compares the strength of scattering only between crystals of like masses. The highest phonon is 32.5 meV.", "Phonons under 12.3 meV give half of λ. By wavevector, the 47% of the zone that couples most strongly gives half. The three lowest of the 36 branches give 15%. By the atoms that move, Sr gives 0.15, Rh gives 0.42 and Cu gives 0.09.", "Transition: the isotropic Eliashberg equations give 2.9 K with an assumed repulsion of μ* = 0.13 at the phonons' root mean square energy, 4.1 K with 0.10 and 2.0 K with 0.16. McMillan's formula gives 3.2 K, and Allen and Dynes's 3.2 K.", "The anisotropic equations, which let the gap vary over the Fermi surface as it can in a clean crystal, and follow the density of states away from the Fermi level, give 3.4 K. At a quarter of that temperature, the middle 90% of the states at the Fermi level have gaps of 0.36 to 0.66 meV, a spread of 61% of their mean.", "The coupling makes the electrons 1 + λ = 1.65 times as heavy, and with that their heat capacity over the temperature is γ = 46.80 mJ/(mol K²) per formula unit. The bands alone give a plasma energy of E = 3.5 eV and a Fermi speed of v = 0.29 × 10⁶ m/s, in the mean over directions. Without defects, the London penetration depth is then ħc√(1 + λ)/E = 73 nm. Mitrović's fit gives a superconducting gap of Δ = 0.454 meV for the isotropic transition, and so a coherence length of ħv/(πΔ(1 + λ)) = 80 nm.", "With an eighth of the points on the mesh for the Fermi surface, λ comes out within 1%, and the transition within 0.1 K. The full mesh's density of states is within 3% of the converged one. The phonons' own mesh wasn't refined. At q = (0, 0, 1.5) and q = (0.5, 0, 0.5) in the reciprocal axes of the cell that is given, where a distortion would double the primitive cell, the phonons are merely interpolated, so an instability there could be missed.", "The remaining notes are on the crystal's structure and ground state.", "The magnetic order is undecided, since the lowest states are too close to rank with confidence. DFT often gives a metal weak moments that the real one lacks, so this one's may not be real.", "The ground state leaves out spin–orbit coupling, which is strong on Rh, and can change or remove the moments, and with them the order and any gap."]}, "run_times": {"this_property": ["r²SCAN single point, 2 runs (12 atoms): 13 s (49 k-points) and 48 s (500 k-points) on 4 vCPUs (Intel Xeon).", "r²SCAN relaxation (12 atoms, 196 k-points, 5 steps): 20 s on 16 vCPUs (Intel Xeon).", "r²SCAN DFPT electron–phonon coupling with its ground state, Boltzmann resistivity and Eliashberg equations (12 atoms, 128 k-points, 16-point q-mesh, 3,456-point fine k- and q-mesh): 36 min on 60 vCPUs (Intel Xeon).", "Together these used 36 vCPU-hours."]}}